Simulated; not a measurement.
{"material": "amorphous Al₀.₉Hf₀.₁O₁.₅₅ on monolayer WS₂", "family": "amorphous insulators on monolayer channels", "design": {"channel": "WS2", "host": "Al", "guest": "Hf", "share": 0.1, "nitrogen": 0}, "what": "one periodic stack of amorphous Al₀.₉Hf₀.₁O₁.₅₅ and monolayer WS₂, with two interfaces", "formula": "Al46Hf5W12H8O83S24", "method": "A stack is periodic, with one perfect trigonal prismatic sheet of 12 formula units between the two faces of a film of the insulator. The film was melted and quenched alone by the learned potential PET-MAD, with every mass set to 25 u, and four hydrogens on each face, which extra anions balance (two H₂O in an oxide). Restraints kept it within 21 Å, the anions apart, and each hydrogen on an anion near its face. That potential, with D3's dispersion, laid the sheet on the film and set the stack's height. Then r²SCAN+rVV10 relaxed its atoms for up to about eight steps at Γ, and r²SCAN at one other k-point lined up the sheet and the film's middle by the potentials at their atoms. The insulator's edges are medians over 6 cells of the glass alone, which PET-MAD quenched and r²SCAN relaxed. They are from PBE0 with 1/ε∞ of exact exchange, in one snapshot of PET-MAD's zero-point and 300 K vibrations. The sheet is cut from the 2H crystal, as r²SCAN+rVV10 relaxes that. Its edges are the free sheet's in HSE06, each moved as spin–orbit coupling moves r²SCAN's. The code is our DFT code, but for the crystal, the spin–orbit shifts and the glass's ε∞, which are VASP's.", "check_against_measurements": {"summary": "This method failed its check, against 20 barriers for holes by photoemission on MoS₂ and WS₂ of one or more layers. A change of insulator was 1.31 eV off (root mean square), where 0.5 was allowed and predicting no change gives 1.28. The values were 1.0 eV off, and the worst, one each of TiO₂ and ZnO, 2.5 eV. Three changes of channel on silica were 0.95 eV off, against 0.57. Six conduction edges by internal photoemission were from 0.4 eV too low to 1.4 eV too high. These figures are from before hydrogen was tethered to the anions in the melt. The channel's gap, which the barrier for electrons subtracts, is unchecked, as are the density, the permittivity and the bonds.", "properties": {}}, "caveats": ["The barriers rest on the dipoles of the film's faces, which the potential and the assumed amount of hydrogen set, and the standard errors leave that out. The potential feels no long-range field, and nothing keeps a film unpolarised. So a stack's barriers are for the film's middle, between faces whose own can differ by 2 eV. An insulator that is grown on a sheet may meet it quite differently, and its screening of the sheet's gap isn't included.", "A stack has a gap if r²SCAN gives it over 0.3 eV at its one k-point. The others are averaged in, and the mean is unsound if they are the majority.", "By our own rule, a cell is partly crystallised if its cations' strongest Bragg peak is over half a perfect crystal's. Glassy ones have 0.15 to 0.4 of it, and some lie between.", "The hybrid's gaps of these glasses can miss those of real films by about 2 eV either way. Silica's is 9.9 eV against a measured 8.9 (Afanas'ev and Stesmans, 2000).", "The quick quench leaves defects in some films, such as molecules of water, or silicon with under four anions."], "against_photoemission": "This very pair wasn't compared. In the check's Al₂O₃ on monolayer WS₂, the barrier for holes is 0.32 eV above one group's measured value. This design may miss by another amount.", "this_stack": {"electron_barrier_ev": 1.587, "hole_barrier_ev": 3.43, "r2scan_gap_at_one_k_point_ev": 2.383}, "mean_of_all_stacks": {"electron_barrier_ev": 1.813, "hole_barrier_ev": 3.204, "percent_with_a_gap": 100.0}, "partly_crystallised": false, "strongest_bragg_peak_of_the_cations": 0.292, "closest_pair_across_without_hydrogen": {"atoms": "S–O", "angstrom": 2.88}, "hydrogens_on_no_anion": 0, "oxygens_with_two_or_more_hydrogens": 0, "quench_ps": 14.4, "structure_from_learned_potential": {"lattice_angstrom": [[10.97, 0.0, 0.0], [-5.485, 9.5, 0.0], [0.0, 0.0, 23.744]], "sites_fractional": [["W", 0.1872, 0.6694, 0.0738], ["S", 0.8551, 0.3378, 0.0078], ["S", 0.855, 0.3373, 0.1395], ["W", 0.355, 0.0041, 0.0724], ["S", 0.0212, 0.6706, 0.0083], ["S", 0.0214, 0.6713, 0.1394], ["W", 0.1884, 0.1706, 0.0723], ["S", 0.8553, 0.837, 0.0069], ["S", 0.854, 0.8373, 0.1382], ["W", 0.3552, 0.504, 0.074], ["S", 0.0216, 0.1708, 0.0069], ["S", 0.0221, 0.1696, 0.1386], ["W", 0.5211, 0.837, 0.0731], ["S", 0.1889, 0.5027, 0.0089], ["S", 0.1876, 0.5033, 0.1397], ["W", 0.5221, 0.3374, 0.0729], ["S", 0.1882, 0.0037, 0.0065], ["S", 0.19, 0.0059, 0.1375], ["W", 0.6881, 0.6701, 0.0727], ["S", 0.3554, 0.3387, 0.0078], ["S", 0.3547, 0.336, 0.1389], ["W", 0.8545, 0.0037, 0.0727], ["S", 0.5206, 0.6701, 0.0072], ["S", 0.5225, 0.6718, 0.139], ["W", 0.6889, 0.1707, 0.0736], ["S", 0.3522, 0.835, 0.0076], ["S", 0.3544, 0.8381, 0.1388], ["W", 0.8544, 0.5036, 0.0736], ["S", 0.5236, 0.1705, 0.0078], ["S", 0.5208, 0.1704, 0.1389], ["W", 0.0216, 0.8376, 0.073], ["S", 0.6884, 0.503, 0.007], ["S", 0.6875, 0.504, 0.139], ["W", 0.021, 0.3364, 0.0736], ["S", 0.6876, 0.004, 0.0071], ["S", 0.6878, 0.0031, 0.1389], ["O", 0.6626, 0.0895, 0.4017], ["O", 0.346, 0.2927, 0.392], ["O", 0.7449, 0.1075, 0.8386], ["O", 0.3874, 0.8251, 0.3879], ["Al", 0.1214, 0.2768, 0.6054], ["O", 0.714, 0.9967, 0.5767], ["O", 0.9933, 0.1011, 0.621], ["Al", 0.2712, 0.2157, 0.77], ["O", 0.8357, 0.4798, 0.6315], ["O", 0.2608, 0.5792, 0.8161], ["Al", 0.0318, 0.9381, 0.729], ["O", 0.1872, 0.8196, 0.3282], ["O", 0.8011, 0.7845, 0.6226], ["Al", 0.8503, 0.155, 0.4167], ["O", 0.5171, 0.0316, 0.7046], ["Al", 0.5174, 0.4487, 0.4101], ["O", 0.4248, 0.074, 0.3954], ["O", 0.4527, 0.0408, 0.8294], ["O", 0.889, 0.5922, 0.2781], ["O", 0.9173, 0.7139, 0.8675], ["Al", 0.7122, 0.1521, 0.706], ["O", 0.5358, 0.715, 0.567], ["O", 0.5109, 0.013, 0.2962], ["Al", 0.9974, 0.9894, 0.3735], ["O", 0.0594, 0.1425, 0.3347], ["Al", 0.7527, 0.4744, 0.322], ["Al", 0.9938, 0.269, 0.3034], ["O", 0.9697, 0.3267, 0.58], ["O", 0.9352, 0.8142, 0.3499], ["Al", 0.9449, 0.8648, 0.8344], ["Al", 0.45, 0.8203, 0.7127], ["Al", 0.4637, 0.367, 0.6336], ["Al", 0.1639, 0.6209, 0.7522], ["Al", 0.5691, 0.3122, 0.5088], ["O", 0.2857, 0.3008, 0.636], ["Al", 0.5124, 0.2247, 0.852], ["O", 0.4542, 0.2775, 0.7925], ["O", 0.6708, 0.2404, 0.7646], ["Al", 0.8132, 0.6642, 0.3907], ["O", 0.175, 0.9296, 0.5493], ["Al", 0.0175, 0.7668, 0.2941], ["Al", 0.2737, 0.9294, 0.7989], ["O", 0.1167, 0.6583, 0.5827], ["O", 0.0735, 0.5824, 0.6819], ["O", 0.029, 0.2812, 0.7921], ["Al", 0.2754, 0.6874, 0.8752], ["O", 0.6998, 0.3322, 0.8671], ["O", 0.0954, 0.1198, 0.7341], ["O", 0.9745, 0.3044, 0.8893], ["Al", 0.5089, 0.2018, 0.7367], ["O", 0.5048, 0.534, 0.6594], ["Al", 0.1851, 0.2885, 0.377], ["O", 0.6737, 0.2541, 0.5433], ["O", 0.12, 0.7528, 0.4563], ["Hf", 0.9564, 0.6851, 0.6176], ["Al", 0.7189, 0.8868, 0.7415], ["Al", 0.3567, 0.0278, 0.5396], ["O", 0.8895, 0.3114, 0.722], ["Al", 0.9702, 0.4599, 0.402], ["Al", 0.0224, 0.1825, 0.8583], ["Al", 0.9928, 0.2059, 0.72], ["Al", 0.772, 0.8807, 0.4639], ["O", 0.454, 0.9499, 0.5107], ["O", 0.9221, 0.6845, 0.5387], ["O", 0.8687, 0.538, 0.3859], ["O", 0.412, 0.2187, 0.9083], ["O", 0.8569, 0.1447, 0.2622], ["O", 0.898, 0.9415, 0.5202], ["Al", 0.5718, 0.9718, 0.8351], ["O", 0.1062, 0.9224, 0.7942], ["Al", 0.8565, 0.957, 0.5908], ["O", 0.745, 0.2187, 0.6364], ["O", 0.1355, 0.5757, 0.372], ["Al", 0.0332, 0.321, 0.4993], ["O", 0.0645, 0.8926, 0.2431], ["Al", 0.5568, 0.876, 0.541], ["O", 0.2814, 0.5302, 0.609], ["O", 0.6507, 0.551, 0.3562], ["Al", 0.0327, 0.6525, 0.8607], ["Al", 0.7877, 0.1867, 0.5619], ["Al", 0.1152, 0.6307, 0.5091], ["O", 0.613, 0.3862, 0.4445], ["O", 0.4584, 0.5272, 0.4581], ["O", 0.0309, 0.4396, 0.2671], ["O", 0.0744, 0.2759, 0.432], ["O", 0.5647, 0.864, 0.7785], ["O", 0.0819, 0.8637, 0.6721], ["O", 0.6088, 0.8698, 0.4701], ["O", 0.4646, 0.8182, 0.8864], ["O", 0.1909, 0.3925, 0.3202], ["O", 0.8559, 0.8515, 0.7619], ["O", 0.4086, 0.0944, 0.6067], ["O", 0.5552, 0.3045, 0.6743], ["Al", 0.9477, 0.3972, 0.6539], ["Al", 0.3632, 0.847, 0.3122], ["O", 0.3048, 0.3866, 0.7464], ["O", 0.0056, 0.4652, 0.4759], ["O", 0.186, 0.3364, 0.5336], ["Hf", 0.3076, 0.9604, 0.665], ["O", 0.948, 0.0062, 0.8664], ["Al", 0.1928, 0.5474, 0.3043], ["O", 0.5656, 0.3954, 0.5732], ["O", 0.3113, 0.6222, 0.7088], ["Al", 0.2277, 0.6427, 0.6358], ["O", 0.0977, 0.3488, 0.6725], ["O", 0.3275, 0.6982, 0.2768], ["Al", 0.3106, 0.4644, 0.6779], ["O", 0.3911, 0.1691, 0.4954], ["O", 0.2807, 0.6442, 0.4992], ["O", 0.2809, 0.8164, 0.7451], ["O", 0.65, 0.2993, 0.3159], ["Al", 0.5121, 0.9498, 0.4362], ["O", 0.8534, 0.1795, 0.4914], ["O", 0.8543, 0.9946, 0.4067], ["O", 0.1102, 0.5805, 0.9074], ["O", 0.2127, 0.7974, 0.851], ["O", 0.8106, 0.0615, 0.7186], ["Al", 0.3218, 0.1358, 0.4254], ["O", 0.0034, 0.5418, 0.7989], ["O", 0.9061, 0.2961, 0.3659], ["Hf", 0.8513, 0.3117, 0.8112], ["O", 0.3159, 0.0796, 0.7347], ["Al", 0.2027, 0.7495, 0.3947], ["O", 0.6006, 0.808, 0.6839], ["O", 0.814, 0.7498, 0.4501], ["Al", 0.613, 0.7015, 0.6318], ["Hf", 0.0239, 0.8605, 0.4942], ["O", 0.2128, 0.2617, 0.8422], ["Hf", 0.3626, 0.5377, 0.5257], ["Al", 0.2199, 0.4071, 0.8046], ["O", 0.1321, 0.0153, 0.4255], ["Al", 0.5781, 0.1484, 0.3531], ["Al", 0.6693, 0.3252, 0.6135], ["O", 0.3638, 0.8206, 0.6401], ["H", 0.965, 0.4737, 0.2605], ["H", 0.5793, 0.0297, 0.2671], ["H", 0.8618, 0.0626, 0.252], ["H", 0.9932, 0.8784, 0.2162], ["H", 0.7211, 0.366, 0.9054], ["H", 0.5104, 0.8089, 0.9197], ["H", 0.3397, 0.2402, 0.8979], ["H", 0.0369, 0.4026, 0.9031]]}, "structure_after_r2scan": {"lattice_angstrom": [[10.97, 0.0, 0.0], [-5.485, 9.5, 0.0], [0.0, 0.0, 23.744]], "sites_fractional": [["W", 0.2264, 0.7178, 0.0752], ["S", 0.8929, 0.3851, 0.0089], ["S", 0.8939, 0.385, 0.1408], ["W", 0.3935, 0.0523, 0.0748], ["S", 0.0605, 0.7195, 0.0092], ["S", 0.06, 0.7173, 0.1412], ["W", 0.2274, 0.2184, 0.0746], ["S", 0.8941, 0.8847, 0.0087], ["S", 0.8919, 0.8852, 0.1403], ["W", 0.3941, 0.5515, 0.0757], ["S", 0.0609, 0.2181, 0.0084], ["S", 0.0603, 0.2184, 0.1406], ["W", 0.5601, 0.8852, 0.0746], ["S", 0.2301, 0.5524, 0.0094], ["S", 0.2263, 0.5508, 0.1413], ["W", 0.5605, 0.3848, 0.0749], ["S", 0.2259, 0.0506, 0.0088], ["S", 0.228, 0.0531, 0.1409], ["W", 0.7267, 0.7178, 0.0745], ["S", 0.3942, 0.386, 0.0091], ["S", 0.3937, 0.3842, 0.1414], ["W", 0.8932, 0.0518, 0.0743], ["S", 0.5595, 0.7177, 0.0087], ["S", 0.5611, 0.7193, 0.1411], ["W", 0.7271, 0.218, 0.0751], ["S", 0.3921, 0.8852, 0.0091], ["S", 0.3936, 0.8854, 0.1411], ["W", 0.8936, 0.5518, 0.0748], ["S", 0.5617, 0.2183, 0.0092], ["S", 0.5605, 0.2182, 0.1413], ["W", 0.0605, 0.8852, 0.0755], ["S", 0.7268, 0.5509, 0.0085], ["S", 0.727, 0.5518, 0.1409], ["W", 0.0606, 0.3852, 0.0744], ["S", 0.7265, 0.0518, 0.0082], ["S", 0.7261, 0.0507, 0.1406], ["O", 0.6583, 0.0778, 0.4], ["O", 0.341, 0.2803, 0.3913], ["O", 0.729, 0.0941, 0.8374], ["O", 0.3809, 0.8142, 0.3877], ["Al", 0.1096, 0.2645, 0.6057], ["O", 0.7041, 0.9835, 0.5754], ["O", 0.9811, 0.0888, 0.6223], ["Al", 0.2566, 0.201, 0.7697], ["O", 0.8206, 0.4618, 0.6304], ["O", 0.245, 0.5637, 0.8159], ["Al", 0.0177, 0.924, 0.7281], ["O", 0.1797, 0.8069, 0.3291], ["O", 0.7877, 0.7728, 0.6231], ["Al", 0.8453, 0.1432, 0.4158], ["O", 0.5021, 0.0156, 0.704], ["Al", 0.5117, 0.4383, 0.4092], ["O", 0.4231, 0.0644, 0.3962], ["O", 0.4373, 0.0273, 0.8291], ["O", 0.8835, 0.5861, 0.2769], ["O", 0.9021, 0.6993, 0.8662], ["Al", 0.6969, 0.136, 0.7051], ["O", 0.5238, 0.7012, 0.5665], ["O", 0.5007, 0.0035, 0.2957], ["Al", 0.993, 0.9781, 0.3736], ["O", 0.0552, 0.1317, 0.3351], ["Al", 0.748, 0.4661, 0.3206], ["Al", 0.9926, 0.2586, 0.3029], ["O", 0.9575, 0.3123, 0.5802], ["O", 0.9286, 0.8036, 0.3495], ["Al", 0.9304, 0.8507, 0.8336], ["Al", 0.4353, 0.8079, 0.712], ["Al", 0.452, 0.3552, 0.6334], ["Al", 0.1498, 0.6079, 0.7518], ["Al", 0.5607, 0.3019, 0.5079], ["O", 0.2738, 0.2879, 0.636], ["Al", 0.5002, 0.2126, 0.8516], ["O", 0.4384, 0.2614, 0.7923], ["O", 0.6561, 0.2255, 0.7632], ["Al", 0.8083, 0.654, 0.3907], ["O", 0.1712, 0.9169, 0.5516], ["Al", 0.0129, 0.7595, 0.2936], ["Al", 0.2594, 0.915, 0.7979], ["O", 0.1037, 0.6407, 0.5818], ["O", 0.0588, 0.5692, 0.6809], ["O", 0.0148, 0.2672, 0.7909], ["Al", 0.2591, 0.6711, 0.8752], ["O", 0.6883, 0.3235, 0.8642], ["O", 0.082, 0.1058, 0.7337], ["O", 0.9594, 0.289, 0.8886], ["Al", 0.4941, 0.1879, 0.7361], ["O", 0.4924, 0.5218, 0.6592], ["Al", 0.1803, 0.2774, 0.3773], ["O", 0.6642, 0.2424, 0.5418], ["O", 0.1115, 0.7405, 0.4567], ["Hf", 0.9455, 0.6671, 0.6187], ["Al", 0.7037, 0.8717, 0.7413], ["Al", 0.3523, 0.0175, 0.5393], ["O", 0.8745, 0.2955, 0.7204], ["Al", 0.9634, 0.4478, 0.401], ["Al", 0.0078, 0.1686, 0.8577], ["Al", 0.9789, 0.1903, 0.719], ["Al", 0.7673, 0.8699, 0.4639], ["O", 0.4473, 0.9386, 0.5095], ["O", 0.9137, 0.6768, 0.5403], ["O", 0.8633, 0.5272, 0.3847], ["O", 0.4093, 0.216, 0.9096], ["O", 0.8596, 0.136, 0.2604], ["O", 0.8923, 0.9314, 0.521], ["Al", 0.5562, 0.9572, 0.8347], ["O", 0.0932, 0.9103, 0.7936], ["Al", 0.8458, 0.9443, 0.5913], ["O", 0.7282, 0.2, 0.6352], ["O", 0.13, 0.5639, 0.3725], ["Al", 0.0237, 0.3075, 0.4987], ["O", 0.075, 0.8969, 0.2471], ["Al", 0.5478, 0.8623, 0.5393], ["O", 0.2702, 0.5166, 0.6086], ["O", 0.6455, 0.5416, 0.356], ["Al", 0.0174, 0.6379, 0.8603], ["Al", 0.7764, 0.1734, 0.5608], ["Al", 0.1074, 0.6173, 0.5085], ["O", 0.6071, 0.3763, 0.4439], ["O", 0.4484, 0.5122, 0.458], ["O", 0.0289, 0.4283, 0.267], ["O", 0.0678, 0.2626, 0.4322], ["O", 0.5492, 0.8496, 0.7781], ["O", 0.0683, 0.8489, 0.6718], ["O", 0.6031, 0.8583, 0.469], ["O", 0.4479, 0.8029, 0.8857], ["O", 0.188, 0.3827, 0.3209], ["O", 0.8418, 0.8371, 0.7612], ["O", 0.407, 0.0856, 0.6061], ["O", 0.5431, 0.2931, 0.6744], ["Al", 0.9342, 0.3825, 0.6531], ["Al", 0.3555, 0.8367, 0.3122], ["O", 0.2919, 0.3728, 0.7462], ["O", 0.9975, 0.4524, 0.4752], ["O", 0.1748, 0.3233, 0.5339], ["Hf", 0.2949, 0.9484, 0.6625], ["O", 0.9325, 0.9921, 0.8651], ["Al", 0.1892, 0.5372, 0.3047], ["O", 0.5522, 0.3808, 0.5727], ["O", 0.2967, 0.6087, 0.7082], ["Al", 0.2151, 0.6281, 0.6354], ["O", 0.0864, 0.3367, 0.6728], ["O", 0.3228, 0.6884, 0.2773], ["Al", 0.298, 0.4512, 0.6779], ["O", 0.3827, 0.1573, 0.495], ["O", 0.2729, 0.6315, 0.4984], ["O", 0.2666, 0.8032, 0.7439], ["O", 0.6455, 0.2904, 0.3151], ["Al", 0.5069, 0.941, 0.435], ["O", 0.8445, 0.1669, 0.4907], ["O", 0.8502, 0.9835, 0.4069], ["O", 0.0941, 0.5674, 0.9079], ["O", 0.1979, 0.7809, 0.8491], ["O", 0.7959, 0.0466, 0.7187], ["Al", 0.3165, 0.1238, 0.4246], ["O", 0.9889, 0.5279, 0.7979], ["O", 0.9017, 0.2847, 0.3651], ["Hf", 0.8368, 0.2975, 0.8097], ["O", 0.302, 0.0658, 0.7325], ["Al", 0.1961, 0.7375, 0.3952], ["O", 0.5856, 0.7954, 0.6832], ["O", 0.8111, 0.7399, 0.4504], ["Al", 0.6004, 0.6895, 0.6317], ["Hf", 0.0196, 0.8515, 0.4959], ["O", 0.1977, 0.2468, 0.8417], ["Hf", 0.3523, 0.5238, 0.5255], ["Al", 0.2058, 0.3924, 0.8041], ["O", 0.1271, 0.0024, 0.4259], ["Al", 0.5741, 0.1392, 0.3522], ["Al", 0.6525, 0.306, 0.6128], ["O", 0.349, 0.8068, 0.6392], ["H", 0.962, 0.4588, 0.2575], ["H", 0.5558, 0.0261, 0.2616], ["H", 0.8578, 0.0491, 0.253], ["H", 0.0129, 0.9072, 0.2216], ["H", 0.711, 0.3665, 0.9011], ["H", 0.4985, 0.7895, 0.9164], ["H", 0.3318, 0.2305, 0.8999], ["H", 0.0196, 0.3859, 0.9036]]}, "definitions": "The barrier for holes is the channel's valence edge less the insulator's, and that for electrons is the insulator's conduction edge less the channel's. By our own rule, the glass's valence edge passes over one filled level for every 20 anions, which in oxides usually puts it 0.2 to 0.7 eV under the highest, and with nitrogen can put it further. Its conduction edge passes over up to as many empty levels that are spread over fewer than ten atoms.", "run_times": ["r²SCAN and HSE06 on the channel in our DFT code, 2 runs (3 to 12 atoms): 22 to 28 s each on 16 vCPUs (AMD EPYC, Intel Xeon).", "melt, quench and vibrations of the glass with PET-MAD, 6 runs (120 atoms): 1,011 to 3,952 s each on 4 vCPUs (AMD EPYC, Intel Xeon).", "r²SCAN relaxation of the glass in our DFT code, 6 runs (120 atoms): 106 to 282 s each on 16 vCPUs (AMD EPYC, Intel Xeon).", "levels of the glass in our DFT code, once with HSE06 and twice with dielectric-dependent PBE0, 6 runs (120 atoms): 231 to 403 s each on 16 vCPUs (AMD EPYC, Intel Xeon).", "melt and quench of the film with PET-MAD, 16 runs (142 atoms): 1,057 to 2,315 s each on 4 vCPUs (AMD EPYC, Intel Xeon).", "relaxation of the sheet on the film with PET-MAD and D3, 16 runs (178 atoms): 296 to 749 s each on 4 vCPUs (AMD EPYC, Intel Xeon).", "r²SCAN+rVV10 relaxation of the stack in our DFT code, 16 runs (178 atoms): 71 to 181 s each on 16 vCPUs (AMD EPYC, Intel Xeon)."]}